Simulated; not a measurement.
{"formula": "TiV(PO4)3", "space_group": "R3c", "property": "electronic permittivity and Born charges", "method": {"name": "HSE06 perturbation theory, with the ions held, on the structure from r²SCAN", "program": "dft", "known_error": "In our tests of HSE06 on 19 crystals without moments, the electronic permittivity was typically 2% from the measured one, and at worst 35% too low."}, "notes": ["The indices and the reflectance, at normal incidence, hold well below the gap and above the vibrations, and the polarisability is by Clausius and Mossotti's relation. A single permittivity is a mean over directions, and the single index and the reflectance follow from the mean electronic permittivity. The principal indices are listed lowest first, and the birefringence is their spread.", "Tensors have x along a and y in the plane of a and b, and a Born tensor is that of the atom at its site's listed position, with a row for each direction of the field. An element's sites are numbered in the structure's order.", "The structure's stability wasn't tested in HSE06.", "The remaining notes are on the crystal's structure and ground state.", "The gap in r²SCAN is typically 20 to 30% too narrow, by our tests."], "values": {"electronic_permittivity": 3.96, "refractive_index": 1.99, "principal_refractive_indices": [1.934, 2.017, 2.017], "birefringence": 0.083, "reflectance_below_the_gap": 0.11, "electronic_polarisability_Å3_per_formula_unit": 26.4, "electronic_permittivity_tensor": [[4.07, 0, 0], [0, 4.07, 0], [0, 0, 3.74]], "born_charges_e": [{"site": "Ti", "mean": 6.36, "tensor": [[6.56, 0.56, 0], [-0.56, 6.56, 0], [0, 0, 5.98]]}, {"site": "V", "mean": 7.55, "tensor": [[7.62, -0.18, 0], [0.18, 7.62, 0], [0, 0, 7.4]]}, {"site": "P", "mean": 5.37, "tensor": [[4.91, 0.11, -0.25], [0.05, 6.25, 1.09], [-1.15, 1.52, 4.94]]}, {"site": "O1", "mean": -2.28, "tensor": [[-1.85, 0.93, 0.85], [0.75, -2.36, -1.28], [0.48, -1.18, -2.64]]}, {"site": "O2", "mean": -2.72, "tensor": [[-1.46, 1.23, 0.62], [1.32, -4.72, -1.77], [0.83, -2.02, -1.99]]}, {"site": "O3", "mean": -2.51, "tensor": [[-1.82, -1.24, -0.64], [-1.08, -3.95, -1.07], [-0.86, -1.44, -1.76]]}, {"site": "O4", "mean": -2.49, "tensor": [[-1.45, -0.74, -0.8], [-1.01, -3.01, -2.15], [-0.8, -1.77, -3.02]]}]}, "structure": {"cell": {"a": 8.473, "c": 21.513}, "sites": [["Ti", "6a", 0, 0, 0.0005], ["V", "6a", 0, 0, 0.2225], ["P", "18b", 0.0567, 0.3834, 0.2784], ["O", "18b", 0.0215, 0.1936, 0.5539], ["O", "18b", 0.0417, 0.1936, 0.2698], ["O", "18b", 0.1538, 0.4681, 0.6194], ["O", "18b", 0.1751, 0.4681, 0.3362]], "relaxed_in": "r²SCAN", "starting_structure": "a calculated one from the Materials Project"}, "ground_state": {"method": "r²SCAN", "program": "dft", "energy_above_hull_meV_per_atom": 34, "magnetic_order": "none"}, "run_times": {"this_property": ["HSE06 single point (34 atoms, 16 k-points): 40 s on 16 vCPUs (Intel Xeon).", "HSE06 DFPT permittivity and Born charges with their ground state (34 atoms, 16 k-points, further k-points of its own for the field's response): 1.7 min on 32 vCPUs (Intel Xeon).", "Together these used 64 vCPU-minutes."]}}